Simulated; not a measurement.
{"formula": "SrCu(CO3)2", "space_group": "P-1", "property": "refractive index and optical absorption", "method": {"name": "r²SCAN by independent particles, moved to HSE06's gap, without excitons, local fields, phonons or spin–orbit coupling", "program": "dft", "known_error": "We have no test on magnets, and in our tests on 54 other crystals with direct gaps over 1.2 eV, it missed the refractive index measured below the gap by 3% on average."}, "notes": ["The onsets share the error of HSE06's gap. In our tests on nine magnetic oxides of copper, HSE06's gap was always wider than the measured one, by 1.4 eV on average.", "Coordinates of k are in the reciprocal axes of the conventional cell.", "The remaining notes are on the crystal's structure and ground state.", "r²SCAN can choose the wrong magnetic order, or give one to a crystal that really has none."], "caution": "Some of these results are doubtful; see the notes after them.", "values": {"refractive_index_at_long_wavelengths": 1.69, "electronic_permittivity": 2.86, "refractive_index_at_589_nm": 1.72, "refractive_index_at_589_nm_by_polarisation": {"at 42° from c": 1.56, "at 22° from b": 1.76, "nearly perpendicular to the bc plane": 1.82}, "birefringence_at_long_wavelengths": 0.242, "birefringence_at_589_nm": 0.266, "abbe_number": 36, "onset_of_direct_absorption_at_1_per_μm_eV": 4.21, "onset_above_band_gap_eV": 0.34, "onset_of_direct_absorption_at_10_per_μm_eV": 4.6, "direct_absorption_at_589_nm_per_μm": 0, "efficiency_of_an_ideal_solar_cell_0.5_μm_thick_by_direct_absorption_percent": 0.0}, "structure": {"cell": {"a": 4.617, "b": 5.136, "c": 6.027, "alpha": 70.28, "beta": 72.21, "gamma": 63.73}, "sites": [["Sr", "1a", 0, 0, 0], ["Cu", "1h", 0.5, 0.5, 0.5], ["C", "2i", 0.1914, 0.2946, 0.2742], ["O", "2i", 0.1071, 0.6629, 0.7295], ["O", "2i", 0.2371, 0.5158, 0.2954], ["O", "2i", 0.4215, 0.0516, 0.2413]], "relaxed_in": "r²SCAN", "starting_structure": "a calculated one from the Alexandria database"}, "ground_state": {"method": "r²SCAN", "program": "dft", "energy_above_hull_meV_per_atom": 18, "magnetic_order": "ferromagnetic", "kind_of_order_is_decided_in_this_method": false}, "notes_on_the_results": {"notes": ["Every transition is moved up by 2.30 eV, which makes the least direct gap 4.21 eV, as in HSE06. The band gap in HSE06 is 3.87 eV, and without a phonon or the flip of a spin nothing is absorbed between the two.", "The transition across r²SCAN's least direct gap, at a point near k = (−0.31, 0.19, 0.39), is weak: its Kane energy 2|p|²/m is 0.03 eV, as a mean over polarisations. No transition at that point up to 3.0 eV higher has a mean Kane energy of 1 eV.", "Some polarisation reaches 1 per μm at 4.21 eV, and at 4.37 eV all of them do, a spread of 0.17 eV. The first polarisation lies at 30° from c and the last nearly perpendicular to the ac plane, 86° apart.", "Up to 11 eV, the mean ε₂, smoothed by 0.1 eV, has peaks of 1.6 at 4.8 eV, 0.86 at 6.3 eV, 0.90 at 7.0 eV and 3.0 at 10.7 eV.", "The shift exceeds the gap that it corrects, so the strength of the absorption near the edge is uncertain. Where that absorption is strong, the index is uncertain too, even at long wavelengths. In a magnet one shift for all transitions is crude, and those within an ion's own shell, which colour many such crystals, are missing. Local fields, which are strong in a molecule or a molecular ion, would lower the index most along its bonds, and can halve the birefringence, though they hardly changed a carbonate's.", "The remaining notes are on the crystal's structure and ground state.", "The crystal's relaxation moved far from the starting structure.", "The crystal's relaxation began in space group R-3 with 10 atoms in the primitive cell, and didn't keep that symmetry.", "The magnetic order is undecided, since the lowest states are too close to rank with confidence.", "The gap depends on the order: in r²SCAN and on the same k-points, another state, with opposed spins and no net moment, has a gap that is 0.06 eV wider.", "Without a U, the gap in r²SCAN of a compound with moments on an open d shell can be several times too narrow."]}, "run_times": {"this_property": ["HSE06 single point with band energies (10 atoms, 60 k-points, bands at 10 k-points, spin-polarised): 24 s on 16 vCPUs (AMD EPYC).", "r²SCAN single point with independent-particle optics (10 atoms, 336 k-points, 70 bands, k·p interpolation between the k-points, spin-polarised): 36 s on 16 vCPUs (AMD EPYC).", "r²SCAN single point with independent-particle optics (10 atoms, 336 k-points, 1 k-point for the optics, 20 empty bands, spin-polarised): 41 s on 16 vCPUs (AMD EPYC).", "Together these used 27 vCPU-minutes."]}}